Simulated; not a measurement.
{"material": "amorphous Sc₂Zr₂O₇ on GaAs", "family": "amorphous oxides melted in DFT on cubic channels", "design": {"channel": "GaAs", "host": "Zr", "guest": "Sc", "share": 0.5, "nitrogen": 0}, "what": "one periodic stack of amorphous Sc₂Zr₂O₇ and GaAs(001), with two interfaces", "formula": "Ga48Sc24Zr24As40O96", "method": "A stack is periodic, with two abrupt interfaces on GaAs(001), and has no native oxide, interlayer, hydrogen or fixed charge. Both of the channel's faces end in Ga. The insulator has just enough extra anions to take the electrons of the faces' cut bonds. The insulator was first melted and quenched between the faces by the learned potential PET-MAD. It was melted again by Langevin dynamics in r²SCAN (420 eV, Γ point, steps of 3 fs, every mass set to 25 u), for 3.6 ps at 4500 K, and cooled over 8.1 ps. The channel was held as the potential had left it, and its outer three planes were freed below 1100 K. Then r²SCAN relaxed it for up to about eight steps at one k-point, with the channel's inner planes held, and lined up the two sides by the potentials at their atoms. The insulator's edges are medians over 6 cells of the glass alone, which PET-MAD quenched and r²SCAN relaxed. They are from PBE0 with 1/ε∞ of exact exchange, in one snapshot of PET-MAD's zero-point and 300 K vibrations. The channel's edges are HSE06's at r²SCAN's lattice, with the valence edge raised as spin–orbit coupling raises r²SCAN's. The code is our DFT code, but for the channel's lattice and spin–orbit shift and the glass's ε∞, which are VASP's.", "check_against_measurements": {"summary": "This method failed its check, on eight pairs whose measured values were already known, all by internal photoemission in one group. The insulator's conduction edge over the channel's valence edge was 0.46 eV off about its mean miss (root mean square), where 0.35 was asked. The same stacks gave about 0.6 without the DFT melt, and one value for every pair would give 0.22. The edge lay 0.4 eV too low on silicon, on average, with ZrO₂'s 0.9 eV too low, and 0.4 eV too high on Ge and GaAs. Barriers for holes weren't scored. The channel's gap, which the barrier for electrons subtracts, is unchecked, as are the density, the permittivity and the bonds.", "properties": {}}, "caveats": ["The channel's faces keep much of the shape that the potential gave them. In trials, about three quarters of silicon's bonds to the insulator outlasted the DFT melt, and a third of Ge's and GaAs's. A silica-rich glass may melt only in part, as half or more of a silica layer's bonds outlasted it too.", "A stack has a gap if r²SCAN gives it over 0.3 eV at its one k-point. The others are averaged in, and the mean is unsound if they are the majority.", "By our own rule, a cell is partly crystallised if its cations' strongest Bragg peak is over half a perfect crystal's. Glassy ones have 0.15 to 0.4 of it, and some lie between.", "The hybrid's gaps of these glasses can miss those of real films by about 2 eV either way. Silica's is 9.9 eV against a measured 8.9 (Afanas'ev and Stesmans, 2000)."], "this_stack": {"electron_barrier_ev": 1.731, "hole_barrier_ev": 2.832, "r2scan_gap_at_one_k_point_ev": 1.758}, "mean_of_all_stacks": {"electron_barrier_ev": 1.726, "hole_barrier_ev": 2.839, "percent_with_a_gap": 100.0}, "partly_crystallised": false, "strongest_bragg_peak_of_the_cations": 0.215, "mean_atom_of_the_channel_faces": {"bonds_to_insulator_anions": 2.0, "bonds_to_insulator_cations": 0.125, "bonds_along_the_face": 0.0, "share_with_under_four_bonds": 0.0}, "largest_force_left_ev_angstrom": 0.35, "without_the_dft_melt": {"electron_barrier_ev": 1.927, "hole_barrier_ev": 2.636}, "share_of_face_bonds_that_outlasted_the_dft_melt": 0.56, "share_of_insulator_bonds_that_outlasted_it": 0.1, "oxygen_oxygen_bonds": 0, "structure_from_learned_potential": {"lattice_angstrom": [[11.336, 0.0, 0.0], [0.0, 11.336, 0.0], [0.0, 0.0, 32.607]], "sites_fractional": [["Ga", 0.0283, 0.0204, 0.4336], ["Ga", 0.2294, 0.2252, 0.42], ["Ga", 0.9835, 0.5045, 0.4408], ["Ga", 0.269, 0.7744, 0.4327], ["Ga", 0.485, 0.9997, 0.4352], ["Ga", 0.7806, 0.2935, 0.442], ["Ga", 0.5305, 0.5075, 0.4441], ["Ga", 0.7453, 0.7139, 0.4366], ["As", 0.1212, 0.3878, 0.3938], ["As", 0.3889, 0.1304, 0.3863], ["As", 0.1258, 0.8755, 0.388], ["As", 0.3847, 0.6222, 0.3982], ["As", 0.635, 0.3822, 0.3936], ["As", 0.8754, 0.1332, 0.3981], ["As", 0.6299, 0.874, 0.3981], ["As", 0.8774, 0.6209, 0.3887], ["Ga", 0.9996, 0.252, 0.3497], ["Ga", 0.2528, 0.0006, 0.3459], ["Ga", 0.9992, 0.7511, 0.3466], ["Ga", 0.2549, 0.5042, 0.3501], ["Ga", 0.5112, 0.2621, 0.347], ["Ga", 0.7524, 0.0016, 0.3517], ["Ga", 0.5029, 0.752, 0.351], ["Ga", 0.7501, 0.5011, 0.3467], ["As", 0.125, 0.125, 0.3042], ["As", 0.375, 0.375, 0.3042], ["As", 0.125, 0.625, 0.3042], ["As", 0.375, 0.875, 0.3042], ["As", 0.625, 0.125, 0.3042], ["As", 0.875, 0.375, 0.3042], ["As", 0.625, 0.625, 0.3042], ["As", 0.875, 0.875, 0.3042], ["Ga", 0.0, 0.0, 0.2608], ["Ga", 0.25, 0.25, 0.2608], ["Ga", 0.0, 0.5, 0.2608], ["Ga", 0.25, 0.75, 0.2608], ["Ga", 0.5, 0.0, 0.2608], ["Ga", 0.75, 0.25, 0.2608], ["Ga", 0.5, 0.5, 0.2608], ["Ga", 0.75, 0.75, 0.2608], ["As", 0.125, 0.375, 0.2173], ["As", 0.375, 0.125, 0.2173], ["As", 0.125, 0.875, 0.2173], ["As", 0.375, 0.625, 0.2173], ["As", 0.625, 0.375, 0.2173], ["As", 0.875, 0.125, 0.2173], ["As", 0.625, 0.875, 0.2173], ["As", 0.875, 0.625, 0.2173], ["Ga", 0.0, 0.25, 0.1738], ["Ga", 0.25, 0.0, 0.1738], ["Ga", 0.0, 0.75, 0.1738], ["Ga", 0.25, 0.5, 0.1738], ["Ga", 0.5, 0.25, 0.1738], ["Ga", 0.75, 0.0, 0.1738], ["Ga", 0.5, 0.75, 0.1738], ["Ga", 0.75, 0.5, 0.1738], ["As", 0.125, 0.125, 0.1304], ["As", 0.375, 0.375, 0.1304], ["As", 0.125, 0.625, 0.1304], ["As", 0.375, 0.875, 0.1304], ["As", 0.625, 0.125, 0.1304], ["As", 0.875, 0.375, 0.1304], ["As", 0.625, 0.625, 0.1304], ["As", 0.875, 0.875, 0.1304], ["Ga", 0.0012, 0.9985, 0.0893], ["Ga", 0.2484, 0.2522, 0.0874], ["Ga", 0.0048, 0.4995, 0.0861], ["Ga", 0.2549, 0.7444, 0.0858], ["Ga", 0.503, 0.0019, 0.0866], ["Ga", 0.7468, 0.2527, 0.084], ["Ga", 0.5127, 0.4919, 0.0833], ["Ga", 0.7443, 0.7513, 0.0851], ["As", 0.1402, 0.3833, 0.0397], ["As", 0.3741, 0.1281, 0.0458], ["As", 0.1175, 0.8718, 0.046], ["As", 0.3983, 0.6304, 0.042], ["As", 0.6328, 0.3676, 0.032], ["As", 0.8846, 0.1247, 0.0455], ["As", 0.6311, 0.8882, 0.0379], ["As", 0.8701, 0.6178, 0.0436], ["Ga", 0.0053, 0.2523, 0.0034], ["Ga", 0.2624, 0.9818, 0.0078], ["Ga", 0.9775, 0.7595, 0.0037], ["Ga", 0.3014, 0.4872, 0.9983], ["Ga", 0.4781, 0.2426, 0.9919], ["Ga", 0.7852, 0.9969, 0.9968], ["Ga", 0.4832, 0.7925, 0.9938], ["Ga", 0.802, 0.476, 0.9904], ["O", 0.8436, 0.1418, 0.7771], ["Sc", 0.517, 0.1049, 0.623], ["Zr", 0.4147, 0.9973, 0.9216], ["Zr", 0.112, 0.8074, 0.6124], ["O", 0.5184, 0.8351, 0.9395], ["O", 0.6982, 0.7117, 0.8362], ["O", 0.8049, 0.2568, 0.8776], ["Sc", 0.2252, 0.975, 0.4891], ["Sc", 0.5194, 0.9693, 0.5383], ["O", 0.3474, 0.1746, 0.7187], ["O", 0.9923, 0.7687, 0.8041], ["O", 0.5087, 0.5684, 0.7797], ["O", 0.8522, 0.3677, 0.7177], ["O", 0.6823, 0.792, 0.6561], ["Sc", 0.1507, 0.0935, 0.9117], ["Zr", 0.0374, 0.9089, 0.7037], ["Sc", 0.785, 0.5367, 0.7301], ["O", 0.0518, 0.1869, 0.9538], ["O", 0.1434, 0.6827, 0.8861], ["Sc", 0.0084, 0.7639, 0.4985], ["O", 0.8829, 0.5367, 0.8518], ["O", 0.161, 0.1152, 0.4527], ["Zr", 0.82, 0.1087, 0.7187], ["O", 0.6202, 0.4777, 0.7076], ["O", 0.5215, 0.6037, 0.6255], ["O", 0.2953, 0.575, 0.9482], ["O", 0.869, 0.9893, 0.6089], ["O", 0.6718, 0.0214, 0.6988], ["Zr", 0.8538, 0.6682, 0.8103], ["Zr", 0.5199, 0.0678, 0.7366], ["O", 0.588, 0.92, 0.7633], ["Zr", 0.2709, 0.0696, 0.6747], ["O", 0.3314, 0.5942, 0.5567], ["Sc", 0.329, 0.4799, 0.7984], ["O", 0.9464, 0.5682, 0.7594], ["Zr", 0.4223, 0.4802, 0.9118], ["Sc", 0.3204, 0.7208, 0.8561], ["O", 0.0576, 0.2092, 0.8731], ["O", 0.1126, 0.4678, 0.7037], ["O", 0.3084, 0.0926, 0.8809], ["O", 0.0572, 0.9482, 0.8988], ["O", 0.1372, 0.6305, 0.6326], ["O", 0.9858, 0.0924, 0.6926], ["O", 0.292, 0.7821, 0.6003], ["Sc", 0.9479, 0.2901, 0.9179], ["O", 0.7426, 0.7035, 0.5814], ["O", 0.0979, 0.0608, 0.805], ["Zr", 0.2346, 0.1342, 0.7735], ["O", 0.4608, 0.4025, 0.4813], ["O", 0.4082, 0.0952, 0.7892], ["O", 0.1284, 0.9728, 0.6452], ["Zr", 0.3117, 0.5981, 0.6235], ["Zr", 0.9512, 0.1345, 0.8258], ["Sc", 0.0241, 0.6255, 0.6829], ["Sc", 0.8088, 0.3873, 0.8345], ["O", 0.5408, 0.74, 0.7168], ["O", 0.2952, 0.6103, 0.7546], ["Zr", 0.9613, 0.1209, 0.632], ["O", 0.8833, 0.8709, 0.9763], ["O", 0.2066, 0.2387, 0.6594], ["Sc", 0.7047, 0.3269, 0.6759], ["O", 0.3971, 0.397, 0.7465], ["Zr", 0.43, 0.1971, 0.8476], ["O", 0.8894, 0.3929, 0.4614], ["Sc", 0.0844, 0.8242, 0.8532], ["O", 0.3063, 0.8408, 0.9012], ["O", 0.5494, 0.2611, 0.6481], ["O", 0.0529, 0.693, 0.9593], ["O", 0.2207, 0.779, 0.4894], ["O", 0.5015, 0.7821, 0.5254], ["O", 0.9192, 0.7564, 0.8812], ["Zr", 0.2406, 0.2423, 0.5923], ["O", 0.0688, 0.2001, 0.5917], ["O", 0.5001, 0.1156, 0.9579], ["O", 0.4014, 0.3794, 0.9713], ["O", 0.8158, 0.1974, 0.657], ["O", 0.3633, 0.4768, 0.6718], ["O", 0.3315, 0.9502, 0.5369], ["Sc", 0.4898, 0.8154, 0.6613], ["O", 0.8697, 0.9268, 0.726], ["O", 0.1893, 0.0015, 0.7264], ["O", 0.0458, 0.4314, 0.8987], ["O", 0.6895, 0.255, 0.4865], ["Sc", 0.1304, 0.665, 0.7752], ["O", 0.7121, 0.8889, 0.8976], ["O", 0.4854, 0.7771, 0.8436], ["O", 0.2743, 0.2841, 0.8211], ["Zr", 0.5425, 0.2433, 0.5131], ["O", 0.5544, 0.132, 0.5632], ["O", 0.4385, 0.9882, 0.6819], ["O", 0.627, 0.2252, 0.732], ["Sc", 0.7078, 0.0939, 0.8919], ["O", 0.6913, 0.9016, 0.5413], ["Sc", 0.5779, 0.7368, 0.7896], ["Zr", 0.4345, 0.5903, 0.718], ["Sc", 0.0059, 0.3958, 0.7498], ["Sc", 0.2218, 0.7377, 0.9425], ["O", 0.4454, 0.3229, 0.8899], ["Sc", 0.513, 0.4111, 0.6187], ["Zr", 0.5783, 0.3801, 0.7654], ["O", 0.3151, 0.4073, 0.6005], ["O", 0.0455, 0.9347, 0.4812], ["Zr", 0.9759, 0.5979, 0.9084], ["O", 0.1492, 0.494, 0.8024], ["O", 0.694, 0.4376, 0.6266], ["O", 0.8933, 0.3462, 0.9756], ["O", 0.3265, 0.8388, 0.9874], ["O", 0.5074, 0.0736, 0.4857], ["O", 0.2168, 0.7778, 0.8138], ["O", 0.1483, 0.2746, 0.7483], ["Sc", 0.6779, 0.7314, 0.5214], ["O", 0.3478, 0.9167, 0.4473], ["O", 0.5583, 0.2929, 0.8162], ["Zr", 0.3325, 0.7655, 0.5385], ["O", 0.5583, 0.5884, 0.9105], ["O", 0.7301, 0.4599, 0.7867], ["O", 0.2613, 0.042, 0.9558], ["O", 0.7453, 0.7057, 0.7585], ["O", 0.8567, 0.0285, 0.8627], ["O", 0.9857, 0.7951, 0.6564], ["O", 0.0477, 0.6148, 0.4731], ["O", 0.5374, 0.0715, 0.8767], ["Zr", 0.2553, 0.3535, 0.7039], ["Zr", 0.8819, 0.9082, 0.9129], ["O", 0.3569, 0.706, 0.6726], ["O", 0.0927, 0.7462, 0.7222], ["Zr", 0.7308, 0.8826, 0.6008], ["O", 0.9648, 0.325, 0.8109], ["O", 0.3048, 0.263, 0.5353], ["O", 0.8224, 0.7551, 0.4856], ["O", 0.3489, 0.5396, 0.858], ["O", 0.7915, 0.063, 0.9445], ["Zr", 0.7031, 0.6116, 0.6336], ["Sc", 0.3679, 0.4292, 0.5362], ["Zr", 0.6021, 0.7511, 0.8889], ["O", 0.8372, 0.5569, 0.9424], ["Sc", 0.7056, 0.849, 0.7195], ["O", 0.8422, 0.5987, 0.6742], ["O", 0.0524, 0.7907, 0.558], ["O", 0.5223, 0.3767, 0.5589], ["Sc", 0.1175, 0.3665, 0.8443], ["O", 0.5571, 0.9309, 0.6082], ["O", 0.343, 0.1096, 0.6149], ["O", 0.6307, 0.6246, 0.467]]}, "structure_after_r2scan_melt": {"lattice_angstrom": [[11.336, 0.0, 0.0], [0.0, 11.336, 0.0], [0.0, 0.0, 32.607]], "sites_fractional": [["Ga", 0.035, 0.0043, 0.4495], ["Ga", 0.2429, 0.2254, 0.442], ["Ga", 0.9816, 0.495, 0.4294], ["Ga", 0.2701, 0.7771, 0.4451], ["Ga", 0.48, 0.9898, 0.4338], ["Ga", 0.7796, 0.2746, 0.4436], ["Ga", 0.5203, 0.5192, 0.4407], ["Ga", 0.7554, 0.7101, 0.4393], ["As", 0.1306, 0.3701, 0.3959], ["As", 0.3757, 0.1305, 0.3907], ["As", 0.1254, 0.8673, 0.3959], ["As", 0.3812, 0.6329, 0.3995], ["As", 0.6287, 0.3745, 0.3958], ["As", 0.8865, 0.1223, 0.4041], ["As", 0.6342, 0.8696, 0.4007], ["As", 0.8726, 0.6214, 0.3843], ["Ga", 0.003, 0.2486, 0.352], ["Ga", 0.2482, 0.9991, 0.3499], ["Ga", 0.0012, 0.7547, 0.3482], ["Ga", 0.2569, 0.5015, 0.3512], ["Ga", 0.5045, 0.2533, 0.3487], ["Ga", 0.7519, 0.0004, 0.3533], ["Ga", 0.5083, 0.7562, 0.3516], ["Ga", 0.7404, 0.4937, 0.3472], ["As", 0.125, 0.125, 0.3042], ["As", 0.375, 0.375, 0.3042], ["As", 0.125, 0.625, 0.3042], ["As", 0.375, 0.875, 0.3042], ["As", 0.625, 0.125, 0.3042], ["As", 0.875, 0.375, 0.3042], ["As", 0.625, 0.625, 0.3042], ["As", 0.875, 0.875, 0.3042], ["Ga", 0.0, 0.0, 0.2608], ["Ga", 0.25, 0.25, 0.2608], ["Ga", 0.0, 0.5, 0.2608], ["Ga", 0.25, 0.75, 0.2608], ["Ga", 0.5, 0.0, 0.2608], ["Ga", 0.75, 0.25, 0.2608], ["Ga", 0.5, 0.5, 0.2608], ["Ga", 0.75, 0.75, 0.2608], ["As", 0.125, 0.375, 0.2173], ["As", 0.375, 0.125, 0.2173], ["As", 0.125, 0.875, 0.2173], ["As", 0.375, 0.625, 0.2173], ["As", 0.625, 0.375, 0.2173], ["As", 0.875, 0.125, 0.2173], ["As", 0.625, 0.875, 0.2173], ["As", 0.875, 0.625, 0.2173], ["Ga", 0.0, 0.25, 0.1738], ["Ga", 0.25, 0.0, 0.1738], ["Ga", 0.0, 0.75, 0.1738], ["Ga", 0.25, 0.5, 0.1738], ["Ga", 0.5, 0.25, 0.1738], ["Ga", 0.75, 0.0, 0.1738], ["Ga", 0.5, 0.75, 0.1738], ["Ga", 0.75, 0.5, 0.1738], ["As", 0.125, 0.125, 0.1304], ["As", 0.375, 0.375, 0.1304], ["As", 0.125, 0.625, 0.1304], ["As", 0.375, 0.875, 0.1304], ["As", 0.625, 0.125, 0.1304], ["As", 0.875, 0.375, 0.1304], ["As", 0.625, 0.625, 0.1304], ["As", 0.875, 0.875, 0.1304], ["Ga", 0.0083, 0.9969, 0.087], ["Ga", 0.25, 0.2471, 0.0865], ["Ga", 0.0028, 0.4983, 0.0852], ["Ga", 0.2554, 0.7492, 0.0848], ["Ga", 0.507, 0.0019, 0.0848], ["Ga", 0.7441, 0.2488, 0.0863], ["Ga", 0.5097, 0.4975, 0.0847], ["Ga", 0.7552, 0.7432, 0.0849], ["As", 0.1245, 0.3701, 0.0401], ["As", 0.3807, 0.1305, 0.0416], ["As", 0.1352, 0.8801, 0.0387], ["As", 0.3799, 0.6165, 0.0405], ["As", 0.635, 0.3782, 0.0332], ["As", 0.8857, 0.1304, 0.0473], ["As", 0.6346, 0.8756, 0.0405], ["As", 0.8809, 0.623, 0.0381], ["Ga", 0.9875, 0.2491, 0.9939], ["Ga", 0.2823, 0.9923, 0.996], ["Ga", 0.9884, 0.7796, 0.9974], ["Ga", 0.2649, 0.481, 0.9985], ["Ga", 0.4827, 0.2699, 0.9952], ["Ga", 0.7887, 0.9931, 0.0032], ["Ga", 0.494, 0.7623, 0.0008], ["Ga", 0.7988, 0.4712, 0.9876], ["O", 0.5174, 0.7757, 0.8665], ["Sc", 0.2849, 0.7167, 0.6606], ["Zr", 0.6558, 0.1281, 0.9148], ["Zr", 0.4115, 0.9958, 0.6027], ["O", 0.5101, 0.1688, 0.7842], ["O", 0.7824, 0.0021, 0.8855], ["O", 0.8943, 0.8701, 0.7235], ["Sc", 0.1905, 0.2748, 0.5497], ["Sc", 0.4349, 0.4969, 0.5548], ["O", 0.4767, 0.1064, 0.6472], ["O", 0.2808, 0.5657, 0.8676], ["O", 0.9914, 0.3741, 0.8216], ["O", 0.8334, 0.6009, 0.7945], ["O", 0.3582, 0.9099, 0.4595], ["Sc", 0.1651, 0.8123, 0.7548], ["Zr", 0.0428, 0.9898, 0.5667], ["Sc", 0.9904, 0.5602, 0.8149], ["O", 0.0491, 0.1359, 0.9592], ["O", 0.233, 0.2699, 0.7858], ["Sc", 0.2356, 0.4531, 0.6227], ["O", 0.4931, 0.4875, 0.9084], ["O", 0.1738, 0.0843, 0.4613], ["Zr", 0.5861, 0.3083, 0.7468], ["O", 0.6831, 0.2654, 0.8775], ["O", 0.0493, 0.0591, 0.6389], ["O", 0.9297, 0.5048, 0.8799], ["O", 0.7075, 0.2668, 0.4962], ["O", 0.3076, 0.8552, 0.6225], ["Zr", 0.8912, 0.6511, 0.9085], ["Zr", 0.3526, 0.1767, 0.8152], ["O", 0.6694, 0.6964, 0.7428], ["Zr", 0.247, 0.3553, 0.7295], ["O", 0.7156, 0.7619, 0.5793], ["Sc", 0.4863, 0.7454, 0.7292], ["O", 0.2812, 0.8044, 0.8918], ["Zr", 0.1711, 0.6709, 0.9066], ["Sc", 0.4254, 0.8842, 0.9208], ["O", 0.0723, 0.9694, 0.895], ["O", 0.4101, 0.2956, 0.7216], ["O", 0.5487, 0.4005, 0.8009], ["O", 0.7612, 0.3477, 0.7653], ["O", 0.4223, 0.4538, 0.6226], ["O", 0.9287, 0.8605, 0.6158], ["O", 0.9218, 0.2941, 0.6998], ["Sc", 0.1717, 0.1148, 0.911], ["O", 0.4216, 0.667, 0.5693], ["O", 0.5047, 0.9115, 0.7282], ["Zr", 0.5702, 0.3875, 0.8603], ["O", 0.6739, 0.2195, 0.5841], ["O", 0.2521, 0.506, 0.6927], ["O", 0.0744, 0.436, 0.7507], ["Zr", 0.3239, 0.0509, 0.506], ["Zr", 0.9989, 0.3362, 0.883], ["Sc", 0.9657, 0.4622, 0.5171], ["Sc", 0.6125, 0.6335, 0.9068], ["O", 0.6616, 0.5961, 0.6332], ["O", 0.1786, 0.2836, 0.6147], ["Zr", 0.018, 0.743, 0.5035], ["O", 0.8919, 0.8939, 0.9738], ["O", 0.8874, 0.0717, 0.5678], ["Sc", 0.5911, 0.1452, 0.5289], ["O", 0.5687, 0.4843, 0.727], ["Zr", 0.3814, 0.6984, 0.8368], ["O", 0.8757, 0.4056, 0.4621], ["Sc", 0.6306, 0.5622, 0.7861], ["O", 0.1221, 0.9574, 0.7159], ["O", 0.0558, 0.4345, 0.6604], ["O", 0.1704, 0.3066, 0.8988], ["O", 0.1558, 0.2195, 0.7057], ["O", 0.4318, 0.1219, 0.5571], ["O", 0.9481, 0.1795, 0.8869], ["Zr", 0.0507, 0.2386, 0.653], ["O", 0.7397, 0.0419, 0.6411], ["O", 0.539, 0.1996, 0.9498], ["O", 0.3559, 0.3632, 0.97], ["O", 0.4894, 0.456, 0.4926], ["O", 0.311, 0.0548, 0.7675], ["O", 0.6723, 0.9997, 0.5387], ["Sc", 0.465, 0.0733, 0.7286], ["O", 0.4032, 0.3053, 0.8639], ["O", 0.8953, 0.5631, 0.6225], ["O", 0.7723, 0.8928, 0.8063], ["O", 0.8143, 0.4356, 0.5457], ["Sc", 0.9025, 0.9717, 0.7775], ["O", 0.6382, 0.5541, 0.8511], ["O", 0.2939, 0.0261, 0.9405], ["O", 0.2599, 0.7924, 0.8093], ["Zr", 0.6385, 0.1787, 0.6469], ["O", 0.2897, 0.2406, 0.4965], ["O", 0.1792, 0.0872, 0.5528], ["O", 0.0764, 0.7436, 0.6695], ["Sc", 0.1453, 0.0945, 0.7534], ["O", 0.1962, 0.632, 0.6111], ["Sc", 0.0258, 0.6951, 0.6064], ["Zr", 0.9996, 0.9093, 0.6722], ["Sc", 0.0748, 0.5642, 0.7068], ["Sc", 0.9262, 0.0339, 0.9241], ["O", 0.0479, 0.687, 0.8634], ["Sc", 0.2745, 0.7657, 0.5592], ["Zr", 0.544, 0.5006, 0.6641], ["O", 0.6138, 0.5226, 0.5576], ["O", 0.9462, 0.6343, 0.5501], ["Zr", 0.3254, 0.4157, 0.9085], ["O", 0.8835, 0.565, 0.7063], ["O", 0.9007, 0.2881, 0.6206], ["O", 0.9101, 0.3687, 0.9638], ["O", 0.3869, 0.8735, 0.9832], ["O", 0.0163, 0.936, 0.5025], ["O", 0.9639, 0.1348, 0.7673], ["O", 0.2268, 0.5428, 0.9462], ["Sc", 0.8418, 0.2491, 0.5644], ["O", 0.2091, 0.7432, 0.4961], ["O", 0.7566, 0.7473, 0.887], ["Zr", 0.77, 0.5932, 0.58], ["O", 0.0707, 0.9375, 0.7947], ["O", 0.4741, 0.6587, 0.7879], ["O", 0.5521, 0.9921, 0.8922], ["O", 0.7617, 0.5737, 0.9427], ["O", 0.2964, 0.7507, 0.7208], ["O", 0.6195, 0.1675, 0.7111], ["O", 0.2664, 0.4342, 0.5601], ["O", 0.5323, 0.7441, 0.9464], ["Zr", 0.9285, 0.3123, 0.7624], ["Zr", 0.8418, 0.6997, 0.7433], ["O", 0.5594, 0.905, 0.6071], ["O", 0.4946, 0.0818, 0.4805], ["Zr", 0.7473, 0.9459, 0.5879], ["O", 0.0426, 0.6803, 0.7606], ["O", 0.0216, 0.3098, 0.5366], ["O", 0.8694, 0.7624, 0.4741], ["O", 0.2573, 0.0708, 0.8536], ["O", 0.7732, 0.0986, 0.9599], ["Zr", 0.8594, 0.4291, 0.6623], ["Sc", 0.5488, 0.7298, 0.6081], ["Zr", 0.6822, 0.8858, 0.8587], ["O", 0.0275, 0.702, 0.9461], ["Sc", 0.6702, 0.4465, 0.5044], ["O", 0.4672, 0.6769, 0.6666], ["O", 0.0397, 0.5759, 0.4747], ["O", 0.3451, 0.9173, 0.547], ["Sc", 0.1699, 0.9158, 0.8471], ["O", 0.0946, 0.8119, 0.5645], ["O", 0.6802, 0.3678, 0.6614], ["O", 0.6644, 0.5888, 0.4618]]}, "structure_after_r2scan": {"lattice_angstrom": [[11.336, 0.0, 0.0], [0.0, 11.336, 0.0], [0.0, 0.0, 32.607]], "sites_fractional": [["Ga", 0.0308, 0.0013, 0.4403], ["Ga", 0.2334, 0.2222, 0.4408], ["Ga", 0.9731, 0.4885, 0.4274], ["Ga", 0.2602, 0.776, 0.4455], ["Ga", 0.4736, 0.9854, 0.4331], ["Ga", 0.7678, 0.271, 0.4427], ["Ga", 0.5058, 0.5146, 0.4386], ["Ga", 0.7389, 0.7065, 0.4382], ["As", 0.1256, 0.367, 0.396], ["As", 0.37, 0.1275, 0.3899], ["As", 0.1231, 0.8637, 0.3928], ["As", 0.3694, 0.6327, 0.3987], ["As", 0.6204, 0.3699, 0.3948], ["As", 0.8789, 0.1224, 0.401], ["As", 0.6254, 0.8654, 0.3989], ["As", 0.8644, 0.6208, 0.385], ["Ga", 0.9983, 0.2459, 0.3505], ["Ga", 0.2461, 0.997, 0.3486], ["Ga", 0.9982, 0.748, 0.3471], ["Ga", 0.2501, 0.4994, 0.3513], ["Ga", 0.4995, 0.2487, 0.3483], ["Ga", 0.749, 0.9978, 0.3527], ["Ga", 0.4994, 0.75, 0.3507], ["Ga", 0.7398, 0.4898, 0.3468], ["As", 0.125, 0.125, 0.3042], ["As", 0.375, 0.375, 0.3042], ["As", 0.125, 0.625, 0.3042], ["As", 0.375, 0.875, 0.3042], ["As", 0.625, 0.125, 0.3042], ["As", 0.875, 0.375, 0.3042], ["As", 0.625, 0.625, 0.3042], ["As", 0.875, 0.875, 0.3042], ["Ga", 0.0, 0.0, 0.2608], ["Ga", 0.25, 0.25, 0.2608], ["Ga", 0.0, 0.5, 0.2608], ["Ga", 0.25, 0.75, 0.2608], ["Ga", 0.5, 0.0, 0.2608], ["Ga", 0.75, 0.25, 0.2608], ["Ga", 0.5, 0.5, 0.2608], ["Ga", 0.75, 0.75, 0.2608], ["As", 0.125, 0.375, 0.2173], ["As", 0.375, 0.125, 0.2173], ["As", 0.125, 0.875, 0.2173], ["As", 0.375, 0.625, 0.2173], ["As", 0.625, 0.375, 0.2173], ["As", 0.875, 0.125, 0.2173], ["As", 0.625, 0.875, 0.2173], ["As", 0.875, 0.625, 0.2173], ["Ga", 0.0, 0.25, 0.1738], ["Ga", 0.25, 0.0, 0.1738], ["Ga", 0.0, 0.75, 0.1738], ["Ga", 0.25, 0.5, 0.1738], ["Ga", 0.5, 0.25, 0.1738], ["Ga", 0.75, 0.0, 0.1738], ["Ga", 0.5, 0.75, 0.1738], ["Ga", 0.75, 0.5, 0.1738], ["As", 0.125, 0.125, 0.1304], ["As", 0.375, 0.375, 0.1304], ["As", 0.125, 0.625, 0.1304], ["As", 0.375, 0.875, 0.1304], ["As", 0.625, 0.125, 0.1304], ["As", 0.875, 0.375, 0.1304], ["As", 0.625, 0.625, 0.1304], ["As", 0.875, 0.875, 0.1304], ["Ga", 0.005, 0.0001, 0.0863], ["Ga", 0.2445, 0.2541, 0.0858], ["Ga", 0.0003, 0.5032, 0.0845], ["Ga", 0.2477, 0.7521, 0.0843], ["Ga", 0.5004, 0.0039, 0.0848], ["Ga", 0.7435, 0.2548, 0.0852], ["Ga", 0.5046, 0.5001, 0.0844], ["Ga", 0.7503, 0.7482, 0.0852], ["As", 0.119, 0.3735, 0.039], ["As", 0.3744, 0.1377, 0.0422], ["As", 0.1316, 0.8861, 0.0374], ["As", 0.3767, 0.6252, 0.0405], ["As", 0.6276, 0.3815, 0.0352], ["As", 0.8811, 0.1332, 0.0469], ["As", 0.632, 0.8801, 0.0407], ["As", 0.8769, 0.6285, 0.0387], ["Ga", 0.9789, 0.2554, 0.9941], ["Ga", 0.2777, 0.0049, 0.9941], ["Ga", 0.9798, 0.7835, 0.9973], ["Ga", 0.2607, 0.4869, 0.9982], ["Ga", 0.4715, 0.2759, 0.9945], ["Ga", 0.7821, 0.9964, 0.0022], ["Ga", 0.4878, 0.7702, 0.9998], ["Ga", 0.7868, 0.4784, 0.9905], ["O", 0.5123, 0.7796, 0.8652], ["Sc", 0.2613, 0.7131, 0.6629], ["Zr", 0.6474, 0.1319, 0.9146], ["Zr", 0.3957, 0.9839, 0.6027], ["O", 0.4863, 0.1859, 0.7783], ["O", 0.7766, 0.0082, 0.8855], ["O", 0.8787, 0.8798, 0.7255], ["Sc", 0.1725, 0.2752, 0.5467], ["Sc", 0.4144, 0.498, 0.5518], ["O", 0.4476, 0.0973, 0.6496], ["O", 0.2792, 0.5789, 0.8688], ["O", 0.985, 0.3913, 0.8171], ["O", 0.8131, 0.6082, 0.7944], ["O", 0.3509, 0.9048, 0.4598], ["Sc", 0.1516, 0.8065, 0.7572], ["Zr", 0.0225, 0.985, 0.5494], ["Sc", 0.9733, 0.5761, 0.8151], ["O", 0.0398, 0.1467, 0.9577], ["O", 0.2674, 0.3486, 0.7837], ["Sc", 0.2127, 0.4597, 0.6178], ["O", 0.4898, 0.4888, 0.908], ["O", 0.1631, 0.0804, 0.4576], ["Zr", 0.5864, 0.3209, 0.7439], ["O", 0.6723, 0.2674, 0.8768], ["O", 0.0118, 0.0832, 0.6679], ["O", 0.9074, 0.5042, 0.881], ["O", 0.6927, 0.2558, 0.4944], ["O", 0.2918, 0.8489, 0.623], ["Zr", 0.8795, 0.6505, 0.9106], ["Zr", 0.3352, 0.2088, 0.8088], ["O", 0.6542, 0.7147, 0.7431], ["Zr", 0.2472, 0.3827, 0.7243], ["O", 0.7003, 0.7545, 0.5804], ["Sc", 0.4698, 0.7519, 0.729], ["O", 0.2749, 0.8144, 0.8908], ["Zr", 0.166, 0.683, 0.9069], ["Sc", 0.4167, 0.8963, 0.92], ["O", 0.0681, 0.9728, 0.8954], ["O", 0.4176, 0.3551, 0.7055], ["O", 0.5461, 0.4078, 0.7981], ["O", 0.7575, 0.3339, 0.7636], ["O", 0.4001, 0.4588, 0.6177], ["O", 0.9104, 0.8644, 0.6176], ["O", 0.9017, 0.3218, 0.6967], ["Sc", 0.1584, 0.1307, 0.9086], ["O", 0.4046, 0.6686, 0.5671], ["O", 0.4769, 0.9189, 0.7311], ["Zr", 0.5637, 0.3918, 0.8586], ["O", 0.6522, 0.2168, 0.5823], ["O", 0.2358, 0.5289, 0.6854], ["O", 0.0684, 0.4402, 0.7429], ["Zr", 0.3155, 0.0472, 0.5059], ["Zr", 0.9931, 0.3441, 0.8771], ["Sc", 0.9479, 0.4543, 0.5154], ["Sc", 0.6005, 0.6371, 0.9067], ["O", 0.6389, 0.5706, 0.6304], ["O", 0.156, 0.2841, 0.6099], ["Zr", 0.0025, 0.7287, 0.501], ["O", 0.8866, 0.8992, 0.9724], ["O", 0.8806, 0.0696, 0.5683], ["Sc", 0.5826, 0.1346, 0.5284], ["O", 0.5872, 0.4986, 0.7255], ["Zr", 0.3722, 0.7095, 0.8364], ["O", 0.8655, 0.3983, 0.4599], ["Sc", 0.6185, 0.5736, 0.7861], ["O", 0.1233, 0.9293, 0.7122], ["O", 0.0442, 0.4494, 0.6532], ["O", 0.1617, 0.3272, 0.8974], ["O", 0.156, 0.2497, 0.6994], ["O", 0.4188, 0.1109, 0.5568], ["O", 0.9604, 0.1819, 0.8825], ["Zr", 0.0271, 0.2608, 0.6509], ["O", 0.7158, 0.0388, 0.6403], ["O", 0.5302, 0.1973, 0.9514], ["O", 0.3527, 0.3723, 0.9694], ["O", 0.4724, 0.4489, 0.4901], ["O", 0.2802, 0.1059, 0.7567], ["O", 0.6692, 0.9934, 0.5404], ["Sc", 0.4458, 0.0809, 0.7247], ["O", 0.3943, 0.3159, 0.8623], ["O", 0.8699, 0.5733, 0.6218], ["O", 0.7629, 0.9029, 0.8062], ["O", 0.7941, 0.4295, 0.5432], ["Sc", 0.8951, 0.9832, 0.7786], ["O", 0.6291, 0.5581, 0.8504], ["O", 0.2839, 0.0419, 0.9385], ["O", 0.2549, 0.8123, 0.8094], ["Zr", 0.6106, 0.1744, 0.6454], ["O", 0.2775, 0.236, 0.4955], ["O", 0.1593, 0.0872, 0.5489], ["O", 0.0584, 0.7368, 0.6688], ["Sc", 0.1234, 0.096, 0.7302], ["O", 0.1746, 0.6382, 0.6062], ["Sc", 0.0026, 0.696, 0.6068], ["Zr", 0.9786, 0.9095, 0.6744], ["Sc", 0.0501, 0.5656, 0.701], ["Sc", 0.9203, 0.0365, 0.9233], ["O", 0.0371, 0.6828, 0.8646], ["Sc", 0.2513, 0.7573, 0.5602], ["Zr", 0.5098, 0.4894, 0.6667], ["O", 0.5952, 0.5235, 0.5525], ["O", 0.9311, 0.624, 0.5472], ["Zr", 0.3206, 0.4272, 0.9074], ["O", 0.8622, 0.5727, 0.7045], ["O", 0.8707, 0.3079, 0.6193], ["O", 0.8934, 0.3733, 0.9682], ["O", 0.3859, 0.8873, 0.9824], ["O", 0.9994, 0.93, 0.4918], ["O", 0.9695, 0.1463, 0.7617], ["O", 0.2237, 0.5527, 0.946], ["Sc", 0.8232, 0.2486, 0.5649], ["O", 0.192, 0.7366, 0.4952], ["O", 0.7513, 0.7508, 0.8878], ["Zr", 0.7496, 0.5871, 0.5768], ["O", 0.0524, 0.9319, 0.7953], ["O", 0.4585, 0.6627, 0.7867], ["O", 0.5463, 0.9951, 0.892], ["O", 0.747, 0.5779, 0.9449], ["O", 0.284, 0.7451, 0.7226], ["O", 0.5984, 0.1687, 0.7087], ["O", 0.2436, 0.4388, 0.5556], ["O", 0.5169, 0.7486, 0.9445], ["Zr", 0.929, 0.32, 0.7583], ["Zr", 0.8247, 0.7064, 0.7431], ["O", 0.542, 0.8937, 0.6075], ["O", 0.4825, 0.0776, 0.48], ["Zr", 0.7347, 0.9357, 0.591], ["O", 0.0227, 0.6788, 0.7622], ["O", 0.0001, 0.3012, 0.536], ["O", 0.8481, 0.7497, 0.4755], ["O", 0.2362, 0.0968, 0.8479], ["O", 0.7696, 0.1015, 0.9584], ["Zr", 0.815, 0.4423, 0.6609], ["Sc", 0.5294, 0.7161, 0.6087], ["Zr", 0.677, 0.8893, 0.8588], ["O", 0.0193, 0.7045, 0.947], ["Sc", 0.6499, 0.4398, 0.5017], ["O", 0.4522, 0.6735, 0.6667], ["O", 0.0286, 0.566, 0.4739], ["O", 0.3193, 0.9128, 0.5466], ["Sc", 0.1597, 0.9372, 0.8447], ["O", 0.0663, 0.8108, 0.5593], ["O", 0.6492, 0.3571, 0.6627], ["O", 0.6472, 0.585, 0.4602]]}, "definitions": "The barrier for holes is the channel's valence edge less the insulator's, and that for electrons is the insulator's conduction edge less the channel's. By our own rule, the glass's valence edge passes over one filled level for every 20 anions, which in oxides usually puts it 0.2 to 0.7 eV under the highest, and with nitrogen can put it further. Its conduction edge passes over up to as many empty levels that are spread over fewer than ten atoms.", "run_times": ["r²SCAN and HSE06 on the channel's crystal in our DFT code (8 atoms): 46 s on 16 vCPUs (Intel Xeon).", "melt, quench and vibrations of the glass with PET-MAD, 6 runs (99 atoms): 992 to 1,340 s each on 4 vCPUs (Intel Xeon).", "r²SCAN relaxation of the glass in our DFT code, 6 runs (99 atoms): 78 to 622 s each on 16 vCPUs (AMD EPYC, Intel Xeon).", "levels of the glass in our DFT code, once with HSE06 and twice with dielectric-dependent PBE0, 6 runs (99 atoms): 232 to 508 s each on 16 vCPUs (AMD EPYC, Intel Xeon).", "melt and quench of the insulator on the channel with PET-MAD, 4 runs (232 atoms): 1,138 to 1,372 s each on 16 vCPUs (AMD EPYC).", "r²SCAN dynamics of the stack in our DFT code, 156 runs (232 atoms): 807 to 3,970 s each on 16 vCPUs (AMD EPYC, Intel Xeon).", "r²SCAN relaxation of the stack in our DFT code, 8 runs (232 atoms): 260 to 486 s each on 16 vCPUs (AMD EPYC)."]}